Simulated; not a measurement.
{"formula": "WPd12Al3", "space_group": "P4/mmm", "property": "plasma frequency and Fermi velocity", "method": {"name": "r²SCAN", "program": "The DFT code and BoltzTraP2 26.3.1", "known_error": "In our tests on 28 metals, its plasma frequencies missed the measured ones by 13% in the median and were mostly too high, most of all in the magnets Fe and FeSn, at 1.7 and 2.6 times the measured."}, "notes": ["BoltzTraP2 interpolated the bands from 1467 irreducible k-points. The sums over the Fermi surface are at 300 K, without spin–orbit coupling. The plasma frequency is Drude's, unscreened. All electrons are taken to have one mean free path λ, which isn't calculated. Correlations that make electrons heavier are left out."], "values": {"plasma_frequency_eV": 2.87, "rms_fermi_velocity_1e5_m_per_s": 3.15, "resistivity_times_mean_free_path_1e-16_ohm_m2": 22.2, "lowest_plasma_frequency_eV": 1.82, "highest_plasma_frequency_eV": 3.27, "resistivity_times_mean_free_path_along_best_axis_1e-16_ohm_m2": 17.7, "resistivity_times_mean_free_path_along_worst_axis_1e-16_ohm_m2": 44.7}, "structure": {"cell": {"a": 3.876, "c": 15.573}, "sites": [["W", "1a", 0, 0, 0], ["Pd", "1c", 0.5, 0.5, 0], ["Pd", "1d", 0.5, 0.5, 0.5], ["Pd", "2h", 0.5, 0.5, 0.2482], ["Pd", "4i", 0, 0.5, 0.1221], ["Pd", "4i", 0, 0.5, 0.3754], ["Al", "1b", 0, 0, 0.5], ["Al", "2g", 0, 0, 0.2607]], "relaxed_in": "r²SCAN", "starting_structure": "a calculated one from the Alexandria database"}, "ground_state": {"method": "r²SCAN", "program": "dft", "energy_above_hull_meV_per_atom": 37, "magnetic_order": "none"}, "notes_on_the_results": {"notes": ["The plasma frequency is 3.27 eV in the ab plane and 1.82 along c, with a root mean square of 2.87. On their own k-mesh, these sums have 0.46 states per eV and atom at the Fermi level.", "The resistivity times λ is 17.7 × 10⁻¹⁶ Ω m² in the ab plane and 44.7 along c, with a harmonic mean of 22.2."]}, "run_times": {"this_property": ["r²SCAN single point with band energies, 11 runs (16 atoms, 196 k-points): from 9 s (bands at 44 k-points) to 36 s (bands at 598 k-points) on 16 vCPUs, summing to 4.4 min.", "BoltzTraP2, band interpolation and Boltzmann transport, 5 runs (16 atoms): from 3 s (13 bands, 44 irreducible k-points) to 22 s (13 bands, 1,467 irreducible k-points) on 4 vCPUs (AMD EPYC), summing to 44 s.", "Together these used 74 vCPU-minutes."]}}